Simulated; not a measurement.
{"formula": "ScMnSb2", "space_group": "P4/nmm", "property": "magnetic ground state among collinear orders", "method": {"name": "r²SCAN", "program": "dft", "known_error": "On metals of V to Ni other than oxides and halides in our tests, it told rightly whether a magnet has a net moment or is an antiferromagnet in 82 of 96, made strong magnets' net moments 14% too large on average, and gave moments to 13 of 22 that have no magnetic order. Its competing phases and elements may have used any of our builds. Put on one zero, their energies agreed within 0.13 meV per atom in nine of ten, but about one magnetic run in fifty ended in another state."}, "notes": ["The moments are spins alone, and a site's is that within a sphere whose radius is about 0.4 of its atom's shortest bond.", "The values with spin–orbit coupling rest on a further run, with no atom moved and the spins started along c. All the others leave it out.", "Plain r²SCAN's moments in the antiferromagnetic metals that we tested were about right where the measured ones are large, but 1 to 2 μB too high where those are about 2 μB or less. Plain r²SCAN also gives moments, small or large, to many metals that have no magnetic order."], "caution": "Some of these results are doubtful; see the notes after them.", "values": {"magnetic_order": "antiferromagnetic", "kind_of_order_is_decided_in_this_method": false, "net_moment_μB_per_formula_unit": 0.0, "site_moments_μB": {"Sc": [0.07, -0.07], "Mn": [4.09, -4.09]}, "with_spin_orbit": {"sizes_of_spin_moments_μB": {"Mn": 4.11}}, "without_it_on_the_same_k_points": {"sizes_of_spin_moments_μB": {"Mn": 4.11}}, "list_of_orders": [{"order": "the ground state's order (spins opposed in none of the Mn–Mn pairs at 2.96 Å and all at 10.20 Å)", "energy_meV_per_magnetic_atom": -4.7}, {"order": "spins opposed in none of the Mn–Mn pairs at 2.96 Å and half at 10.20 Å", "energy_meV_per_magnetic_atom": -3.1}, {"order": "parallel spins", "energy_meV_per_magnetic_atom": 0}, {"order": "spins opposed in 1/4 of the Mn–Mn pairs at 2.96 Å and none at 10.20 Å", "energy_meV_per_magnetic_atom": 38}, {"order": "spins opposed in all of the Mn–Mn pairs at 2.96 Å and none at 10.20 Å", "energy_meV_per_magnetic_atom": 129}]}, "structure": {"origin_choice": 2, "cell": {"a": 4.19, "c": 10.203}, "sites": [["Sc", "2c", 0.25, 0.25, 0.2742], ["Mn", "2a", 0.75, 0.25, 0], ["Sb", "2b", 0.75, 0.25, 0.5], ["Sb", "2c", 0.25, 0.25, 0.8181]], "relaxed_in": "r²SCAN", "starting_structure": "a calculated one from the Alexandria database"}, "ground_state": {"method": "r²SCAN", "program": "dft", "energy_above_hull_meV_per_atom": 119}, "notes_on_the_results": {"notes": ["By their coarse meshes of k-points, the list's energies can be several meV off.", "The magnetic order is undecided, since the lowest states are too close to rank with confidence. One of them has a net moment of 4.2 μB per formula unit, and the values are for another. Spins are parallel out to 9.37 Å, and opposed in all of the Mn–Mn pairs at 10.20 Å and in all at 10.62 Å. The spins form alternating (001) layers, 10.2 Å apart.", "This is the lowest state found from ten collinear starts. The list's distances and energies, per Mn, are from rougher runs with fewer k-points, on the structure relaxed from parallel spins. With the full k-points, and relaxed only where that promised a gain, this state lies 3.4 meV per Mn below parallel spins. Relaxing this order promised next to no gain, so its structure is the one to which the parallel start relaxed. The list leaves out further states, from +46 up."]}}